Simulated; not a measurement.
{"formula": "BaCaRh2Ge2", "space_group": "P4mm", "property": "Bader charges", "method": {"name": "r²SCAN+rVV10, with Bader's analysis of the density", "program": "our DFT code", "known_error": "In our tests on over 100 crystals, our DFT code's and VASP's mean charges of an element differed by 0.01 e in the median, and by about 0.3 e at most, in perchlorates, where our DFT code's match a calculation with all the electrons."}, "notes": ["Sites are numbered by element in the order of the structure's list, and are given only where an element's atoms differ by 0.05 e or more.", "A Bader charge is not an oxidation state: in a salt it's usually smaller, and in an alloy it also counts how the atoms share the space.", "Our own script averages the atoms' charges, and gives any maximum of the density on a bond between two like atoms of a non-metal or metalloid to those atoms.", "Electrons between the atoms, as in an electride, count as an atom's unless the density has a maximum there."], "structure": {"cell": {"a": 4.153, "c": 8.31}, "sites": [["Ba", "1a", 0, 0, 0], ["Ca", "1b", 0.5, 0.5, 0.3803], ["Rh", "2c", 0.5, 0, 0.6519], ["Ge", "1a", 0, 0, 0.489], ["Ge", "1b", 0.5, 0.5, 0.8097]], "relaxed_in": "r²SCAN+rVV10", "starting_structure": "a calculated one from the Open Quantum Materials Database"}, "values": {"mean_charges_e": {"Ba": 1.06, "Ca": 1.28, "Rh": -0.65, "Ge": -0.52}, "charges_of_unlike_sites_e": {"Ge1": -0.57, "Ge2": -0.48}, "mean_basin_volumes_Å3": {"Ba": 32.7, "Ca": 17.8, "Rh": 19.1, "Ge": 27.3}}, "ground_state": {"method": "r²SCAN+rVV10", "program": "our DFT code", "energy_above_hull_meV_per_atom": 24, "magnetic_order": "none"}, "run_times": {"this_property": ["Our DFT code, r²SCAN+rVV10 single point with Bader charges (6 atoms, 576 k-points): 29 s on 4 vCPUs (AMD EPYC)."]}}